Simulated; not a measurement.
{"formula": "Ba2TbReO6", "space_group": "Fm-3m", "property": "band gap", "method": {"name": "HSE06, without phonons or spin–orbit coupling", "program": "our DFT code", "known_error": "In our one test on a magnet of a 4d or 5d metal HSE06's gap was about 2 eV wider than the measured one, and in 44 magnetic insulators of 3d metals it missed by 0.7 eV on average."}, "notes": ["Whether the gap is direct is judged in the zone of the magnetic cell, which is twice as large as the crystal's primitive cell and folds its bands.", "Real 4f levels can lie within the gap, and absorb light below it.", "HSE06 with spin–orbit coupling isn't set up here for magnets.", "Spin–orbit coupling, which is left out, may change this gap.", "The remaining notes are on the crystal's structure and ground state.", "Tb is calculated as trivalent, with its 4f electrons held in the core, so their moment and levels are left out. Its PAW file is pslibrary's, regenerated with an added f projector that was set by agreement with VASP.", "Without a U, r²SCAN can turn an insulating oxide or halide with moments into a metal.", "The ground state's values with spin–orbit coupling are our DFT code's without it, plus the changes that VASP finds in r²SCAN, since our DFT code can't add it with our PAW files that hold 4f electrons in the core.", "The magnetic orders were compared without spin–orbit coupling, which is strong on Re, and can change which is lowest.", "r²SCAN can give a metal moments that are too large, or that the real one lacks, and can choose the wrong order."], "caution": "Some of these results are doubtful; see the notes after them.", "structure": {"cell": {"a": 8.405}, "sites": [["Ba", "8c", 0.25, 0.25, 0.25], ["Tb", "4a", 0, 0, 0], ["Re", "4b", 0.5, 0.5, 0.5], ["O", "24e", 0.2665, 0, 0]], "relaxed_in": "r²SCAN", "starting_structure": "a calculated one from the Open Quantum Materials Database"}, "values": {"band_gap_eV": 0.73, "gap_type": "indirect", "least_direct_gap_eV": 1.28, "band_gap_with_spin_orbit_eV": null}, "ground_state": {"method": "r²SCAN", "program": "our DFT code", "energy_above_hull_meV_per_atom": 0, "band_gap_eV": 0.0, "band_gap_with_spin_orbit_eV": 0.0, "magnetic_order_without_4f_moments": "antiferromagnetic"}, "notes_on_the_results": {"notes": ["HSE06's state is the lower of two that were found with the d or f orbitals filled differently, by 21 meV per atom.", "HSE06 can hold up moments and open a false gap in a compound of a 4d or 5d metal that is really a metal, as many ruthenates and molybdates are.", "The structure was relaxed as a metal's, since r²SCAN leaves it no gap.", "The remaining notes are on the crystal's structure and ground state.", "The Re ions lie on a symmetry axis and, by a rough count from the net moment, may have their d level partly filled. Uniform strains that split it led to no clearly lower state, but no run started from a Jahn–Teller distortion that alternates from ion to ion. So r²SCAN could have missed a gap that needs such a distortion, or an order of the orbitals or charges.", "Spin–orbit coupling takes the ground state's density of states at the Fermi level from 0.41 to 0.29 per eV per atom."]}, "run_times": {"this_property": ["Our DFT code, HSE06 single point with band energies (20 atoms, 64 k-points, bands at 5 k-points, spin-polarised): 7.2 min on 16 vCPUs (AMD EPYC).", "Our DFT code, HSE06 single point with band energies (20 atoms, 64 k-points, bands at 5 k-points, spin-polarised): 5.7 min on 32 vCPUs (AMD EPYC).", "Our DFT code, PBEsol+U single point, 4 runs (20 atoms, 16 k-points, spin-polarised): 8 to 12 s each on 4 vCPUs (AMD EPYC), summing to 43 s.", "Our DFT code, PBEsol+U search for the lowest filling of the orbitals (20 atoms, 16 k-points, spin-polarised, light settings): 87 s on 4 vCPUs (AMD EPYC).", "Together these used 5.1 vCPU-hours."]}}